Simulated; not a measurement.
{"formula": "Mn2AtCl3", "space_group": "P-3m1", "property": "effective masses", "method": {"name": "r²SCAN+U+rVV10 without spin–orbit coupling or phonons, as the bare bands' conductivity masses, averaged over each edge's carriers at 300 K", "program": "The DFT code and BoltzTraP2 26.3.1", "known_error": "We have no test on magnets, whose masses depend strongly on the functional and the U."}, "notes": ["A carrier's mass is the harmonic mean over directions.", "The distance to the next band is the least at one k-point, among the states within 0.1 eV of the edge.", "Spin–orbit coupling on its heavy atoms can change the masses markedly.", "Spin–orbit coupling splits a degenerate valence top, and can make the holes' density-of-states mass lighter.", "The moments are held in their order, which a real crystal may have lost at 300 K. Another order, even of nearly the same energy, can halve or double a heavy mass.", "Values are capped at 50 mₑ. A heavier mass is only rough, and the interpolation's noise can make it far too light.", "These masses can depend strongly on the U, and with the same U two codes differed by a quarter in one of our tests. Real carriers in such a crystal may hop as small polarons, which are left out.", "The remaining notes are on the crystal's structure and ground state.", "Nearly all the compounds of At from which the hull is built are copies of like elements' compounds, so a missing competing phase is likelier than usual.", "Spin–orbit coupling, left out unless a result names it, is strong in At. In our r²SCAN tests it raised four astatides' formation energies by 0.2 eV per At atom, lowered KAtF₄'s by as much, and narrowed the astatides' gaps by up to 0.9 eV.", "In our tests on five chlorides and bromides, the gap in r²SCAN with a U was up to 1.5 eV too narrow.", "With spin–orbit coupling a gap in r²SCAN+U+rVV10 is usually too narrow, so it needn't be nearer the real one than the gap without.", "r²SCAN+U+rVV10 can choose the wrong magnetic order, or give one to a crystal that really has none."], "caution": "The crystal's structure or ground state is in some doubt; see the notes after the results.", "structure": {"cell": {"a": 7.618, "c": 6.492}, "sites": [["Mn", "1a", 0, 0, 0], ["Mn", "3e", 0.5, 0, 0], ["At", "2d", "1/3", "2/3", 0.3034], ["Cl", "6i", 0.167, 0.833, 0.7957]], "relaxed_in": "r²SCAN+U+rVV10 (U = 1.7 eV on Mn)", "starting_structure": "a guess, made by putting other elements into another crystal's structure, with its cell estimated from like compounds, by learned potentials and a fit to DFT's volumes"}, "values": {"electron_mass_mₑ": 1.7, "electron_masses_by_direction_mₑ": {"in the ab plane": 1.2, "along c": "over 50"}, "electron_density_of_states_mass_mₑ": 2.0, "effective_density_of_conduction_states_at_300_K_per_cm3": 6.9e+19, "distance_to_the_next_conduction_band_of_its_spin_eV": 0.14, "hole_mass_mₑ": 1.6, "hole_masses_by_direction_mₑ": {"in the ab plane": 1.1, "along c": "over 50"}, "hole_density_of_states_mass_mₑ": 3.1, "effective_density_of_valence_states_at_300_K_per_cm3": 1.4e+20, "distance_to_the_next_valence_band_of_its_spin_eV": 0.0}, "ground_state": {"method": "r²SCAN+U+rVV10", "program": "dft", "energy_above_hull_meV_per_atom": 0, "magnetic_order": "antiferromagnetic"}, "notes_on_the_results": {"notes": ["Electrons: 1.17 mₑ in the ab plane and 59 along c, with a harmonic mean of 1.73. Their density-of-states mass, with all bands and valleys, is 1.96 mₑ. At the edge's own wavevector, the next band of its spin lies 0.18 eV higher. Among the states within 0.1 eV of the edge, that vertical distance falls to about 0.14 eV.", "Holes: 1.10 mₑ in the ab plane and 66 along c, with a harmonic mean of 1.63. Their density-of-states mass, with all bands and valleys, is 3.14 mₑ. Two bands of one spin meet at the edge, to within 5 meV.", "The magnetic cell is twice as large as the crystal's primitive cell. That folds the bands, so the next band can be the same one, brought from another wavevector.", "The remaining notes are on the crystal's structure and ground state.", "The ground state's band edges weren't searched for again with spin–orbit coupling, so its gap with that may be too wide."]}, "run_times": {"this_property": ["r²SCAN+U+rVV10 single point with band energies, 5 runs (24 atoms, 75 k-points, spin-polarised): from 1.8 min (bands at 24 k-points) to 7.0 min (bands at 320 k-points) on 16 vCPUs (Intel Xeon), summing to 20 min.", "BoltzTraP2, band interpolation and Boltzmann transport (24 atoms, 12 bands, 166 irreducible k-points): 6 s on 4 vCPUs (Intel Xeon).", "Together these used 5.4 vCPU-hours."]}}